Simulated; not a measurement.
{"formula": "GaSiTe3", "space_group": "P-31m", "property": "large polarons", "method": {"name": "r²SCAN+rVV10, by Fröhlich's model and Feynman's solution of it, from the band masses, the Born charges and the vibrations at Γ, with the response to a field in r²SCAN", "program": "dft", "known_error": "In our tests on six simple semiconductors and halides, the electrons' coupling lay within 20% of the value that follows from measurements in five (listed by Devreese, arXiv:cond-mat/0004497) and was half of it in CuCl (whose measured phonon we took from memory), and holes, edges of d or f bands and compounds of Pb, Bi or Po weren't tested."}, "notes": ["Spin–orbit coupling is left out. Where an edge is made of the levels of Te, other than s levels, it can change that carrier's mass severalfold, and the other values change with the mass.", "Masses are in electron masses, at the polar phonons' energy from each band edge, and α is the Fröhlich coupling. The model leaves out short-range forces, which can trap a carrier whatever its α.", "Here k is in the reciprocal vectors of the cell that is given.", "The remaining notes are on the crystal's structure and ground state.", "The ground state's two gaps alone don't show whether spin–orbit coupling has inverted the bands.", "With spin–orbit coupling a gap in r²SCAN+rVV10 is usually too narrow, unless the bands are inverted, so it needn't be nearer the real one than the gap without."], "caution": "Some of these results are doubtful; see the notes after them.", "structure": {"cell": {"a": 6.887, "c": 7.111}, "sites": [["Ga", "2c", "1/3", "2/3", 0], ["Si", "2e", 0, 0, 0.1615], ["Te", "6k", 0.3515, 0, 0.2524]], "relaxed_in": "r²SCAN+rVV10", "starting_structure": "a calculated one from the Alexandria database"}, "values": {"electron_frohlich_coupling": null, "electron_polaron_binding_meV": null, "electron_polaron_mass_m_e": null, "hole_frohlich_coupling": 0.53, "hole_polaron_binding_meV": 9.3, "hole_polaron_mass_m_e": 0.46, "mean_longitudinal_polar_phonon_meV": 18}, "ground_state": {"method": "r²SCAN+rVV10", "program": "dft", "energy_above_hull_meV_per_atom": 51, "magnetic_order": "none"}, "notes_on_the_results": {"notes": ["ε∞ is 13.26 and ε₀ is 22.4, and 1/ε∞ − 1/ε₀, as a mean over directions, is 0.0288. The longitudinal polar modes that screen most lie between 13 and 21 meV.", "Electrons, at a point near k = (0.64, −0.28, 0.31): the conductivity mass is 0.29, and α uses ⟨√m⟩² = 0.29. Summed over the polar modes, α is 0.44, and with a mean phonon of 18 meV the length √(ħ/2mω) is 27.4 Å. The polaron is bound by 7.7 meV, and its mass is 0.31. None of these numbers for the electrons counts as a value, since in r²SCAN+rVV10 another valley at Γ, or a flat stretch of the band, lies within 0.05 eV of their edge, and the model leaves that out.", "Holes, at a point near k = (0.34, 0.31, 0.01): the conductivity mass is 0.41, and α uses ⟨√m⟩² = 0.44. Summed over the polar modes, α is 0.53, and with a mean phonon of 18 meV the length √(ħ/2mω) is 22.2 Å. The polaron is bound by 9.3 meV, and its mass is 0.46. With the band's anisotropy, the coupling is taken to add to the polaron's mass as α = 0.59 would in a round band. By direction and band, the masses run from about 0.31 to 1.0 or more, so one mass stands for them only roughly. Another valley at A, 0.06 eV further from the gap, is left out.", "With so narrow a calculated gap, ε∞ and a light band's mass can be far off, and the polarons' values with them.", "Spin–orbit coupling more than halves the gap in r²SCAN+rVV10, so these values, which leave it out, may be far off.", "The remaining notes are on the crystal's structure and ground state.", "In r²SCAN+rVV10, a gap as narrow as this crystal's is often half the real one, or less."]}, "run_times": {"this_property": ["r²SCAN+rVV10 finite-difference Γ-point phonons with their ground state (10 atoms, 150 k-points): 42 s on 16 vCPUs (AMD EPYC).", "r²SCAN DFPT permittivity and Born charges with their ground state (10 atoms, 150 k-points, 648-point k-mesh for the density and further k-points of its own for the field's response): 3.4 min on 16 vCPUs (AMD EPYC).", "r²SCAN+rVV10 single point with band energies, 2 runs (10 atoms, 96 k-points, bands at 197 k-points): 9 to 19 s each on 16 vCPUs.", "r²SCAN+rVV10 single point with band energies, 4 runs (10 atoms, 96 k-points): from 15 s (bands at 3 k-points) to 22 s (bands at 15 k-points) on 4 vCPUs (Intel Xeon), summing to 73 s.", "Together these used 77 vCPU-minutes."]}}